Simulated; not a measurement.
{"formula": "Y2PtCu", "space_group": "P2_1/m", "property": "relaxed structure and formation energy", "method": {"name": "r²SCAN", "program": "dft", "known_error": "On alloys and other crystals with few anions or none in our tests, it missed measured formation enthalpies by 0.05 eV per atom and volumes by 1.5% on average. Its competing phases and elements may have used one too. Put on one zero, their energies agreed within 0.13 meV per atom in nine of ten, but about one magnetic run in fifty ended in another state."}, "notes": ["A learned potential took the relaxation's first steps, and DFT finished it. No distortion of lower symmetry was looked for, except any that an order of spins or orbitals brings, so the crystal may be unstable against one.", "The values with spin–orbit coupling rest on a further run, with no atom moved. All the others leave it out.", "The hull is built from a list of measured and predicted phases of these elements, in the same method. Most of those were relaxed by a learned potential and then loosely by DFT, which in a few left the potential's cell as it was.", "In our tests the cohesive energies of 22 transition metals missed by 0.4 eV per atom on average, and a compound carries its elements' errors in proportion.", "The states at the Fermi level are averaged over about 0.1 eV.", "A label such as Y1 counts that element's sites, in the structure's order.", "The formation energy is relative to hcp Y (ferromagnetic in r²SCAN, unlike the real metal; the moments lower that metal by about 40 meV per Y atom), fcc Pt and fcc Cu."], "values": {"formation_energy_eV_per_atom": -0.838, "energy_above_hull_meV_per_atom": 0, "cohesive_energy_eV_per_atom": 5.29, "band_gap_eV": 0.0, "states_at_fermi_level_per_eV_per_atom": 0.58, "unenhanced_sommerfeld_coefficient_mJ_per_K2_per_mol_of_atoms": 1.37, "density_g_per_cm3": 8.29, "volume_Å3_per_atom": 21.86, "magnetic_order": "none", "formation_energy_with_spin_orbit_eV_per_atom": -0.83, "band_gap_with_spin_orbit_eV": 0.0, "states_at_fermi_level_with_spin_orbit_per_eV_per_atom": 0.59, "dimensions_of_bonding": 3, "is_polar": false, "nearest_neighbours_Å": {"Pt–Cu": 2.74, "Y–Cu": 2.91}, "neighbours": {"Y1": "3 Cu (1 at 2.93 and 2 at 3.02 Å), 4 Pt (1 at 2.95, 1 at 2.97 and 2 at 2.98 Å) and 8 Y at 3.65 to 3.85 Å", "Y2": "4 Cu (1 at 2.91, 1 at 2.95 and 2 at 3.00 Å), 3 Pt (1 at 2.93 and 2 at 2.97 Å) and 8 Y at 3.62 to 3.85 Å", "Pt": "2 Cu at 2.74 Å and 7 Y at 2.93 to 2.98 Å", "Cu": "2 Pt at 2.74 Å and 7 Y at 2.91 to 3.02 Å"}, "lowest_mixture_of_other_formulas": [{"formula": "Y4PtCu3", "space_group": "Pmm2", "share_of_atoms": 0.5, "formation_energy_eV_per_atom": -0.533, "structure_is_from": "Alexandria"}, {"formula": "Y4Pt3Cu", "space_group": "Pm", "share_of_atoms": 0.5, "formation_energy_eV_per_atom": -1.098, "structure_is_by_analogy": true}], "energy_above_that_mixture_meV_per_atom": -22}, "structure": {"cell": {"a": 5.528, "b": 4.446, "c": 7.583, "beta": 110.22}, "sites": [["Y", "2e", 0.2211, 0.25, 0.4341], ["Y", "2e", 0.2244, 0.25, 0.9276], ["Pt", "2e", 0.6528, 0.25, 0.2866], ["Cu", "2e", 0.6554, 0.25, 0.7904]], "relaxed_in": "r²SCAN", "before_relaxation": {"source": "a calculated one from the Open Quantum Materials Database", "space_group": "P2_1/m", "cell": {"a": 5.551, "b": 4.492, "c": 7.534, "beta": 109.91}, "sites": [["Y", "2e", 0.2202, 0.25, 0.4336], ["Y", "2e", 0.224, 0.25, 0.9275], ["Pt", "2e", 0.6545, 0.25, 0.2871], ["Cu", "2e", 0.6577, 0.25, 0.7908]]}}, "notes_on_the_results": {"notes": ["Another structure of this formula, one built by analogy with a form of Tb₂PtCu, in space group Pmc2_1, lies 5 meV per atom above the crystal, which counts as a tie, and has nearly the same volume.", "The relaxed crystal is itself among the listed phases, one from Alexandria.", "No lower state came from starting with parallel or opposed spins."]}, "run_times": {"relaxation_and_ground_state": ["The learned potential PET-MAD, first guess at the structure, which DFT may not use (8 atoms): 15 s on 4 vCPUs (Intel Xeon).", "r²SCAN single point, 9 runs (8 atoms): from 11 s (200 k-points, light settings) to 47 s (200 k-points, spin-polarised, light settings) on 4 vCPUs (AMD EPYC), summing to 4.0 min.", "r²SCAN single point, 3 runs: from 13 s (8 atoms, 528 k-points) to 18 s (16 atoms, 100 k-points, spin-polarised, light settings) on 16 vCPUs (AMD EPYC), summing to 47 s.", "r²SCAN relaxation, 2 runs (8 atoms): 13 s (240 k-points, 6 steps) and 18 s (528 k-points, 4 steps) on 16 vCPUs (AMD EPYC).", "r²SCAN single point with band energies (8 atoms, 270 k-points, bands at 360 k-points): 13 s on 16 vCPUs (AMD EPYC).", "r²SCAN single point with density of states (8 atoms, 96 k-points, 768-point k-mesh for the density of states): 9 s on 16 vCPUs (AMD EPYC).", "r²SCAN+SOC single point with density of states (8 atoms, 96 k-points, 768-point k-mesh for the density of states): 30 s on 16 vCPUs (AMD EPYC).", "Together these used 52 vCPU-minutes."]}}